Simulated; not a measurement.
{"formula": "CsTa3O6(SeO3)2", "space_group": "P-3m1", "property": "relaxed structure and ground state", "method": {"name": "optB86b-vdW", "program": "VASP 6.6.1", "in_general": "The crystal is relaxed with density functional theory in VASP, a plane-wave PAW code, using optB86b-vdW, a nonlocal van der Waals functional, with spin. DFT starts from a learned potential's guess (PET-MAD or PET-OMat) where that lies near the starting structure, and from the starting structure too where the guess goes far. A few collinear magnetic orders are tried wherever a moment survives, and the relaxation keeps the starting symmetry unless such an order lowers it. All this is at 0 K, for perfectly ordered crystals, without zero-point energy, spin–orbit coupling or a Hubbard U. VASP gives the energies, forces and stresses, and our own optimiser moves the atoms and the cell, with the stress corrected for the finite cutoff."}, "values": {"volume_Å3_per_atom": 15.62, "density_g_per_cm3": 6.06, "formation_energy_eV_per_atom": -2.266, "band_gap_eV": 2.62, "least_direct_gap_eV": 2.62, "magnetic_order": "none"}, "structure": {"cell": {"a": 5.576, "c": 10.438}, "sites": [["Cs", "1a", 0, 0, 0], ["Ta", "1b", 0, 0, 0.5], ["Ta", "2d", "1/3", "2/3", 0.2958], ["Se", "2d", "1/3", "2/3", 0.7544], ["O", "6i", 0.1658, 0.8342, 0.3892], ["O", "6i", 0.4935, 0.5065, 0.8315]], "relaxed_in": "optB86b-vdW", "starting_structure": "a measured one from the Crystallography Open Database", "before_relaxation": {"space_group": "P-3m1", "cell": {"a": 5.515, "c": 10.571}, "sites": [["Cs", "1a", 0, 0, 0], ["Ta", "1b", 0, 0, 0.5], ["Ta", "2d", "1/3", "2/3", 0.3004], ["Se", "2d", "1/3", "2/3", 0.7527], ["O", "6i", 0.166, 0.834, 0.3913], ["O", "6i", 0.4934, 0.5066, 0.8253]]}}, "measured": ["Measured at an unlisted temperature: a = 5.515 Å and c = 10.571 Å (Cao et al., Inorganic Chemistry, 2015; COD 4343180). The relaxed volume is 0.9% larger. In the measured cell, the relaxed fractional coordinates put every atom within 0.07 Å of its measured place."], "notes_on_the_results": {"notes": ["Relaxed CsTa₃O₆(SeO₃)₂: space group P-3m1, 18 atoms in the primitive cell, 15.62 Å³ per atom, 6.06 g/cm³", "Neighbours: Cs has 12 O at 3.30 Å. Ta1 has 6 O at 1.98 Å [TaO₆ octahedron]. Ta2 has 6 O (3 at 1.89 and 3 at 2.14 Å) [TaO₆ octahedron, uneven bonds, angles 85 to 96°]. Se has 3 O at 1.74 Å [SeO₃ trigonal pyramid]. O1 has 2 Ta at 1.89 and 1.98 Å (175° apart). O2 has 1 Se at 1.74 Å, 1 Ta at 2.14 Å (Se–O–Ta 114°) and 2 Cs at 3.30 Å. The shortest Ta–Ta distance is 3.86 Å.", "Formation energy: −2.266 eV per atom, from bcc Cs (space group Im-3m), bcc Ta (space group Im-3m), trigonal Se (space group P3_121) and O₂ molecules.", "Magnetism: no moments survive from a start with parallel spins.", "Band gap (optB86b-vdW): 2.62 eV, direct, at Γ."]}, "run_times": {"this_calculation": ["VASP, optB86b-vdW single point, 2 runs (18 atoms): 63 s (36 k-points, spin-polarised, light settings) and 2.3 min (81 k-points) on 32 vCPUs (AMD EPYC).", "The learned potential PET-OMat, finite-difference Hessian to precondition DFT's relaxation (18 atoms): 9 s on 4 vCPUs (Intel Xeon).", "VASP, optB86b-vdW relaxation (18 atoms, 36 k-points, 4 steps): 3.1 min on 32 vCPUs (AMD EPYC).", "VASP, optB86b-vdW single point with band energies (18 atoms, 48 k-points, bands at 54 k-points): 2.6 min on 32 vCPUs (AMD EPYC).", "Together these used 4.8 vCPU-hours."]}}